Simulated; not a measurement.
{"formula": "Ru5Si3", "space_group": "Pbam", "property": "relaxed structure and formation energy", "method": {"name": "r²SCAN", "program": "dft", "known_error": "On alloys and other crystals with few anions or none in our tests, it missed measured formation enthalpies by 0.05 eV per atom and volumes by 1.5% on average."}, "notes": ["A learned potential took the relaxation's first steps, and DFT finished it. No distortion of lower symmetry was looked for, except any that an order of spins or orbitals brings, so the crystal may be unstable against one.", "The hull is built from a list of measured and predicted phases of these elements, in the same method. Most of those were relaxed by a learned potential and then loosely by DFT, which in a few left the potential's cell as it was.", "In our tests the cohesive energies of 22 transition metals missed by 0.4 eV per atom on average, and a compound carries its elements' errors in proportion.", "The states at the Fermi level are averaged over about 0.1 eV.", "A label such as Ru1 counts that element's sites, in the structure's order.", "The formation energy is relative to hcp Ru and diamond Si."], "caution": "Some of these results are doubtful; see the notes after them.", "structure": {"cell": {"a": 5.235, "b": 9.783, "c": 4.018}, "sites": [["Ru", "2a", 0, 0, 0], ["Ru", "4g", 0.1579, 0.2731, 0], ["Ru", "4h", 0.1654, 0.6093, 0.5], ["Si", "2c", 0, 0.5, 0], ["Si", "4h", 0.1301, 0.8636, 0.5]], "relaxed_in": "r²SCAN", "before_relaxation": {"source": "a calculated one from the Materials Project", "space_group": "Pbam", "cell": {"a": 5.247, "b": 9.782, "c": 4.023}, "sites": [["Ru", "2a", 0, 0, 0], ["Ru", "4g", 0.1575, 0.2731, 0], ["Ru", "4h", 0.1659, 0.6094, 0.5], ["Si", "2c", 0, 0.5, 0], ["Si", "4h", 0.1297, 0.8636, 0.5]]}}, "values": {"formation_energy_eV_per_atom": -0.457, "energy_above_hull_meV_per_atom": 38, "cohesive_energy_eV_per_atom": 6.14, "band_gap_eV": 0.0, "states_at_fermi_level_per_eV_per_atom": 0.66, "unenhanced_sommerfeld_coefficient_mJ_per_K2_per_mol_of_atoms": 1.56, "density_g_per_cm3": 9.52, "volume_Å3_per_atom": 12.86, "magnetic_order": "none", "dimensions_of_bonding": 3, "is_polar": false, "nearest_neighbours_Å": {"Ru–Si": 2.37}, "neighbours": {"Ru1": "6 Si (4 at 2.51 and 2 at 2.62 Å) and 8 Ru (2 at 2.80, 2 at 2.85 and 4 at 2.87 Å)", "Ru2": "5 Si (1 at 2.37, 2 at 2.46 and 2 at 2.85 Å) and 8 Ru at 2.66 to 2.87 Å", "Ru3": "6 Si at 2.44 to 2.81 Å and 7 Ru (2 at 2.73, 1 at 2.75 and 4 at 2.87 Å)", "Si1": "8 Ru (2 at 2.37, 4 at 2.44 and 2 at 2.62 Å) [cube]", "Si2": "10 Ru at 2.45 to 2.85 Å"}, "shortest_distances_of_other_pairs_Å": {"Si–Si": 3.0}, "lowest_mixture_of_other_formulas": [{"formula": "RuSi", "space_group": "P2_13", "share_of_atoms": 0.75, "formation_energy_eV_per_atom": -0.66, "structure_is_from": "the Materials Project"}, {"formula": "Ru", "share_of_atoms": 0.25}], "energy_above_that_mixture_meV_per_atom": 38}, "notes_on_the_results": {"notes": ["Learned potentials relaxed some other structures of this formula and put them higher, and DFT didn't calculate them, so one may still be lower. The nearest is in space group P6_3/mcm, and is estimated to lie about 50 meV per atom higher.", "The relaxed crystal is itself among the listed phases, one from the Materials Project, and the Materials Project or the COD lists a sample in its space group.", "No lower state came from starting with parallel or opposed spins."]}, "run_times": {"relaxation_and_ground_state": ["r²SCAN single point, 2 runs (16 atoms): 16 s (168 k-points, light settings) and 46 s (48 k-points, spin-polarised) on 4 vCPUs (Intel Xeon).", "r²SCAN single point, 11 runs (16 atoms): from 12 s to 54 s (both of those: 168 k-points, spin-polarised, light settings) on 16 vCPUs, summing to 6.0 min.", "r²SCAN relaxation (16 atoms, 210 k-points, 7 steps): 47 s on 16 vCPUs (AMD EPYC).", "r²SCAN single point with band energies (16 atoms, 210 k-points, bands at 210 k-points): 24 s on 16 vCPUs (AMD EPYC).", "Together these used 2.0 vCPU-hours."]}}